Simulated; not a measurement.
{"formula": "LaHfRh", "space_group": "P4/nmm", "property": "electric field gradients and quadrupole couplings", "method": {"name": "r²SCAN", "program": "dft", "known_error": "In our tests on 74 crystals, 83 quadrupole couplings of various elements lay typically 10% from the measured ones, and within 25% four times in five, though small ones can be far off."}, "notes": ["The gradients are for atoms at rest. Vzz is the tensor's principal value of largest size. A coupling is the size of eQVzz/h, for the isotope's tabulated quadrupole moment Q (Stone, IAEA, INDC(NDS)-0833, 2021).", "Spin–orbit coupling is left out, which can move the gradients at and beside Hf. In our tests it moved some heavy elements' by next to nothing, and Bi's in Bi₂Se₃ by over half."], "caution": "Some of these results are doubtful; see the notes after them.", "values": {"sites": {"La": {"Vzz_1e21_V_per_m2": 3.51, "asymmetry": 0.0, "Vzz_axis": "along c (towards a neighbouring Rh)", "isotope": "139La", "quadrupole_coupling_size_MHz": 17.5, "highest_NQR_line_MHz": 3.75}, "Hf": {"Vzz_1e21_V_per_m2": 16.4, "asymmetry": 0.0, "isotope": "177Hf", "quadrupole_coupling_size_MHz": 1340, "highest_NQR_line_MHz": 287}, "Rh": {"Vzz_1e21_V_per_m2": 5.84, "asymmetry": 0.0}}}, "structure": {"origin_choice": 2, "cell": {"a": 4.665, "c": 6.696}, "sites": [["La", "2c", 0.25, 0.25, 0.3821], ["Hf", "2a", 0.75, 0.25, 0], ["Rh", "2c", 0.25, 0.25, 0.805]], "relaxed_in": "r²SCAN", "starting_structure": "a calculated one from the Open Quantum Materials Database"}, "ground_state": {"method": "r²SCAN", "program": "dft", "energy_above_hull_meV_per_atom": 0, "magnetic_order": "none"}, "notes_on_the_results": {"notes": ["At Hf and Rh, a coarser mesh of k-points may change the gradient by up to a quarter, or by 0.04 × 10²¹ V/m² where it is small."]}, "run_times": {"this_property": ["r²SCAN single point with electric field gradients (6 atoms, 2,700 k-points): 16 s on 16 vCPUs (AMD EPYC).", "r²SCAN single point with electric field gradients (6 atoms, 1,280 k-points): 31 s on 4 vCPUs (AMD EPYC).", "Together these used 6.3 vCPU-minutes."]}}